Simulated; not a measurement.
{"formula": "CaYAuTe2Se", "space_group": "Cmcm", "property": "refractive index and optical absorption", "method": {"name": "r²SCAN+rVV10 by independent particles, moved to HSE06's gap, without excitons, local fields, phonons or spin–orbit coupling", "program": "dft", "known_error": "In our tests on 54 crystals with direct gaps over 1.2 eV, it missed the refractive index measured below the gap by 3% on average, while Abbe numbers were about a quarter too high, and absorption near the edge was often only half the measured."}, "notes": ["If p, d or f levels of Au and Te form a band edge, spin–orbit coupling mixes them, which can brighten a weak or forbidden transition, though not one that parity forbids.", "The onsets share the error of HSE06's gap. In our tests on 150 semiconductors to which it gave 1 to 4 eV, HSE06 missed the measured gap by 0.3 eV on average, and was up to about 1 eV too narrow in ionic ones.", "The remaining notes are on the crystal's structure and ground state.", "Without spin–orbit coupling, a narrow gap in r²SCAN+rVV10 of a compound of Sb, Te, Hg or Tl can be too wide as well as too narrow.", "With spin–orbit coupling a gap in r²SCAN+rVV10 is usually too narrow, so it needn't be nearer the real one than the gap without."], "caution": "Some of these results are doubtful; see the notes after them.", "values": {"refractive_index_at_long_wavelengths": 3.07, "electronic_permittivity": 9.43, "refractive_index_at_589_nm": 3.67, "refractive_index_at_589_nm_by_polarisation": {"along a": 3.71, "along b": 3.77, "along c": 3.54}, "birefringence_at_long_wavelengths": 0.165, "birefringence_at_589_nm": 0.23, "abbe_number": null, "onset_of_direct_absorption_at_1_per_μm_eV": 1.76, "onset_above_band_gap_eV": 0.43, "onset_of_direct_absorption_at_10_per_μm_eV": 2.32, "direct_absorption_at_589_nm_per_μm": 7.3, "efficiency_of_an_ideal_solar_cell_0.5_μm_thick_by_direct_absorption_percent": 22.2}, "structure": {"cell": {"a": 4.235, "b": 14.284, "c": 10.658}, "sites": [["Ca", "4c", 0, 0.2595, 0.25], ["Y", "4a", 0, 0, 0], ["Au", "4c", 0, 0.5234, 0.25], ["Te", "8f", 0, 0.3486, 0.5598], ["Se", "4c", 0, 0.9098, 0.25]], "relaxed_in": "r²SCAN+rVV10", "starting_structure": "a calculated one from the Open Quantum Materials Database"}, "ground_state": {"method": "r²SCAN+rVV10", "program": "dft", "energy_above_hull_meV_per_atom": 104, "magnetic_order": "none"}, "notes_on_the_results": {"notes": ["Every transition is moved up by 0.39 eV, which makes the least direct gap 1.33 eV, as in HSE06. That is also its band gap.", "The transition across r²SCAN+rVV10's least direct gap, at Γ, is weak: its Kane energy 2|p|²/m is 0.41 eV, as a mean over polarisations (0.52 along a, 0.00 along b and 0.72 along c). That is summed over the 2 transitions within about 0.03 eV of the lowest. The first transition at that point whose mean Kane energy is 1 eV or more lies 0.43 eV higher.", "Direct absorption that is under 1 per μm, but can still matter in a thick piece, begins at the least direct gap of 1.33 eV.", "The polarisations' onsets lie close together: their spread, from where one reaches 1 per μm to where all do, is 0.07 eV.", "Up to 8 eV, the mean ε₂, smoothed by 0.1 eV, has a peak of 14 at 3.6 eV.", "Light of 589 nm lies above the direct gap, so the index there is the real part of a complex one, which we haven't tested and which can change fast with the wavelength. The mean index rises by 0.1861 from 656 to 486 nm, for an Abbe number of 14.4, which doesn't count, since the crystal absorbs at or near those wavelengths.", "Sunlight (AM1.5G) offers 35.3 mA/cm² above the band gap of 1.33 eV, of which a film 500 nm thick on a mirror, with no reflection at its front, absorbs 23.7. With only the radiative loss of a perfect absorber with that gap, a film's efficiency would be 22.2%.", "Spin–orbit coupling, which is left out, narrows the least direct gap by 0.18 eV, and may move the onsets by as much. The absorption at 589 nm could then be much stronger."]}, "run_times": {"this_property": ["HSE06 single point with band energies (12 atoms, 81 k-points, bands at 5 k-points): 39 s on 16 vCPUs (AMD EPYC).", "r²SCAN+rVV10 single point with independent-particle optics (12 atoms, 120 k-points, 60-point k-mesh for the optics, 167 bands, k·p interpolation between the k-points): 92 s on 4 vCPUs (AMD EPYC).", "r²SCAN+rVV10 single point with independent-particle optics (12 atoms, 120 k-points, 1 k-point for the optics, 39 empty bands): 38 s on 4 vCPUs (AMD EPYC).", "Together these used 19 vCPU-minutes."]}}